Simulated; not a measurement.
{"formula": "C6H4Cl2N2NiO", "space_group": "P2/c", "property": "lattice thermal conductivity", "of": {"temperature_K": 600}, "method": {"name": "the phonons' Boltzmann equation with three-phonon, four-phonon and isotope scattering but none by spins, and wave-like tunnelling between branches, on forces from r²SCAN+rVV10", "program": "The DFT code, phono3py 4.13 and FourPhonon 1.3, with our own scripts for the force constants", "known_error": "In our tests near 300 K, some in PBEsol, crystals that were too anharmonic for this method or had imaginary modes came out at 0.3 to 4 times the measured value."}, "notes": ["The forces are those of the antiferromagnetic state that was calculated, at 0 K. Heat that the spins carry is left out, and so is their scattering of phonons. That scattering would lower the lattice's part, above all where the spins are disordered. In our test at 300 K, MnF₂, MnO and MnTe, and NiO and Fe₂O₃ with a U, came out at 0.7 to 1.4 times their measured conductivities, but Cr₂O₃ at 3.4 times.", "An element's sites are numbered in the order in which the structure lists them.", "Wavevectors q are in the reciprocal axes of the conventional cell.", "The remaining notes are on the crystal's structure and ground state.", "Without a U, the gap in r²SCAN+rVV10 of a compound with moments on an open d shell can be several times too narrow.", "r²SCAN+rVV10 can choose the wrong magnetic order, or give one to a crystal that really has none."], "caution": "Some of these results are doubtful; see the notes after them.", "structure": {"cell": {"a": 3.496, "b": 8.856, "c": 11.833, "beta": 95.26}, "sites": [["Ni", "2a", 0, 0, 0], ["C", "4g", 0.0283, 0.249, 0.1908], ["C", "4g", 0.0378, 0.4847, 0.6917], ["C", "4g", 0.0674, 0.3854, 0.131], ["O", "2e", 0, 0.02, 0.25], ["N", "4g", 0.0391, 0.1066, 0.157], ["H", "4g", 0.072, 0.3763, 0.6514], ["H", "4g", 0.1258, 0.3835, 0.043], ["Cl", "4g", 0.4848, 0.1646, 0.9375]], "relaxed_in": "r²SCAN+rVV10", "starting_structure": "a measured one from the Crystallography Open Database"}, "values": {"conductivity_W_per_m_K": null}, "ground_state": {"method": "r²SCAN+rVV10", "program": "dft", "energy_above_hull_meV_per_atom": 385, "magnetic_order": "antiferromagnetic"}, "notes_on_the_results": {"notes": ["The conductivity isn't settled, since the calculation gives its phonons a mean width of 9.6% of their frequencies, which is too wide for the method, whose limit is 8%. That width may be the method's error, since the crystal has stiff bonds, with phonons up to 3228 cm⁻¹, and where such bonds swing, as in a molecular ion, this method can overstate four-phonon scattering. Without four-phonon scattering, whose calculated rates are unsure once they are so high, the mean width would be 1.7%. The fitted force constants give no imaginary phonon.", "Much of the heat would pass by tunnelling between modes, which this method overestimates in a crystal of weakly bound layers, chains or molecules. The solution itself came to 1.29 W/(m K), as a mean over directions. That and the figures below may be far off, and count as no values. In our tests, crystals that were too anharmonic mostly came out at 0.4 to 0.9 times their measured conductivities, but CuI at 4 times. The force constants were fitted to the forces in 70 randomly displaced supercells, with Born charges found by perturbation theory with PBEsol+U, on the crystal as relaxed in that, with a U of 6.2 eV on Ni.", "By direction, the solution came to 1.25 W/(m K) along a, 1.06 along b and 1.62 along c, and its principal values are 1.05, 1.06 and 1.77. The lowest lies 27° from the normal to b and c. The lowest isn't settled, since much of it is tunnelling between modes, which this method overestimates across weakly bound layers or chains.", "The heat capacity is 2.55 MJ/(m³ K). In displacements as large as classical thermal motion's, the cubic forces are 15% of the harmonic ones. The strongest bonds set that figure, which says little of a loosely held atom. Over all the modes, most of which carry little heat, the phonons' widths are on average 9.6% of their frequencies, and would be 1.7% without four-phonon scattering. Four-phonon collisions make 36% of the scattering of those that carry the heat.", "Half of the heat is carried by phonons below 58 cm⁻¹, and nine tenths below 187, in a spectrum that reaches 3228 and whose widest gap runs from 1639 to 3177. Half is carried by free paths of over 3.7 nm, in modes that hold 1.4% of the heat capacity. Half is carried by phonons that are faster than 2.1 km/s, and half by those that live longer than 1.7 ps. These medians follow whichever modes still carry the heat, so more scattering can raise them.", "By frequency, in steps of 25 cm⁻¹ from zero, the shares of the heat are 11, 35, 13, 17, 6, 4, 3, 5 and 3%, with 4% above 225. By branch, counted from the lowest at each wavevector, the first 6 carry 19, 19, 17, 7, 7 and 3%, and the other 90 together 29%.", "These are the 8 modes with the largest shares of the heat on this mesh of 165 wavevectors, each with its number of equivalent wavevectors, its frequency, speed and lifetime, and their joint share: branch 3 at q = (1/11, 0, 0), ×2, 41 cm⁻¹, 4.6 km/s, 6.3 ps, 5.8%; branch 3 at q = (0, 1/5, 0), ×2, 32 cm⁻¹, 3.7 km/s, 6.6 ps, 3.2%; branch 2 at q = (1/11, 0, 0), ×2, 17 cm⁻¹, 2.0 km/s, 18 ps, 3.1%; branch 3 at q = (1/11, 1/5, 0), ×4, 45 cm⁻¹, 3.8 km/s, 2.9 ps, 3.0%; branch 1 at q = (1/11, 1/5, 0), ×4, 26 cm⁻¹, 2.7 km/s, 5.1 ps, 2.6%; branch 2 at q = (1/11, 1/5, 0), ×4, 30 cm⁻¹, 2.6 km/s, 4.7 ps, 2.2%; branch 1 at q = (1/11, 0, 0), ×2, 15 cm⁻¹, 2.2 km/s, 9.9 ps, 2.1%; branch 1 at q = (0, 1/5, 1/3), ×4, 22 cm⁻¹, 1.9 km/s, 6.3 ps, 1.8%. The modes nearest Γ also stand for the longer waves that the mesh misses, so their shares, and those of the lowest frequencies, depend on the mesh. The four-phonon rates are sampled at random, so the lifetime and share of a mode that is scattered mostly that way can be far off.", "It would be 49% higher without four-phonon scattering, the same with one isotope of each element, and 1% lower by relaxation times, which treat every collision as resisting the flow. Tunnelling between modes gives 53% of it, or 0.68 W/(m K), which is left out of the shares of the heat above. Our own correction for the longest sound waves, which phono3py's mesh samples poorly, gives 7% of the conductivity. In grains of 100 nm, whose walls scatter every phonon, it is 1.24 W/(m K), or 96% as much. That includes 0.69 W/(m K) of tunnelling, which was calculated again with the walls' scattering added to the modes' widths. Of the heat in those grains, tunnelling aside, half is carried below 65 cm⁻¹ and nine tenths below 190, and the lowest three branches carry 52%. Tunnelling isn't calculated again for the mean values without four-phonon scattering and with one isotope of each element, but is held at 0.68 W/(m K).", "By the fitted force constants, the lowest optical mode at Γ is 41 cm⁻¹, moving the atoms mostly along a, with 36% of its kinetic energy on Cl, 33% on Ni and 19% on C (13% on C3); and the lowest mode of the waves that double the cell, at q = (0, 1/2, 0), is 17 cm⁻¹, moving the atoms mostly along a, with 34% of its kinetic energy on Cl, 29% on Ni, 14% on N and 13% on O. Under 40 cm⁻¹ the fit can be off by tens of cm⁻¹, and can hide a weak instability. A mode can be low because its atoms are heavy, so these shares needn't show which atom is held most loosely.", "At 600 K its phonons are strongly damped. Heat then also shifts their frequencies, which is left out, and can change the value by a third or more. The widths and the four-phonon share may be too high, and the conductivity too low, since the crystal has stiff bonds, with phonons up to 3228 cm⁻¹, and where such bonds swing, as in a molecular ion, this method can overstate four-phonon scattering. Hydrogen's zero-point motion is large, and its effect on the force constants is left out. In our test, r²SCAN gave LiH 1.5 times its measured conductivity, and NaH 3 times a pressed pellet's.", "In its harmonic spectrum, by frozen waves, a mode at Γ or on the zone's boundary is too soft, beside the calculation's noise, to be sure of its frequency or that it's real."]}, "run_times": {"this_property": ["Drawing of randomly displaced supercells: 5 s on 4 vCPUs (AMD EPYC).", "r²SCAN+rVV10 single point, 74 runs (spin-polarised): from 21 s (96 atoms, 2×2×2 k-mesh) to 1.7 min (160 atoms, 12 k-points) on 16 vCPUs (AMD EPYC), summing to 50 min.", "PBEsol+U single point (32 atoms, 36 k-points, spin-polarised): 11 s on 16 vCPUs (AMD EPYC).", "PBEsol+U relaxation, 2 runs (32 atoms, spin-polarised): 27 s (96 k-points, 2 steps) and 34 s (36 k-points, 13 steps) on 16 vCPUs (AMD EPYC).", "PBEsol+U single point with band energies, 2 runs (32 atoms, 96 k-points, spin-polarised): 26 s (bands at 51 k-points) and 35 s (bands at 106 k-points) on 16 vCPUs (AMD EPYC).", "PBEsol+U DFPT permittivity and Born charges with their ground state (32 atoms, 48 k-points, further k-points of its own for the field's response, spin-polarised): 1.9 min on 16 vCPUs (AMD EPYC).", "phono3py and FourPhonon, phonon Boltzmann transport with three-phonon scattering and randomly sampled four-phonon processes, after a fit of force constants to given forces (32 atoms, 165 three-phonon q-points): 11 min on 16 vCPUs (AMD EPYC).", "Together these used 17 vCPU-hours."]}}